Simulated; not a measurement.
{"formula": "Ce2MnN3", "space_group": "Immm", "property": "shifts of the vibrations at Γ with pressure", "method": {"name": "harmonic modes at Γ, from force constants by displacements in r²SCAN, in cells with 2% less and more volume, with the shape and atoms relaxed, in the same magnetic order", "program": "The DFT code, with our own scripts for the modes and their slopes", "known_error": "In our only test on a metal, Sb, the slope was nearly twice the measured one, while in 14 insulators without moments, half of 62 measured slopes, all under 10 cm⁻¹ per GPa, were met within 0.4."}, "notes": ["A Grüneisen parameter is −d ln ν/d ln V, and a slope is that times the frequency over the bulk modulus, both at zero pressure and 0 K.", "In our tests, two codes' Grüneisen parameters differed by up to 0.15 for lines above 170 cm⁻¹, and mostly by up to 0.4 for those from 90 to 150, and none under 90 was compared. For a line near 90 cm⁻¹ that pressure softens fast, they were −5.9 and −4.4.", "In our tests on 20 non-magnetic metals in r²SCAN, 1.5 times the k-points along each axis changed the highest line's Grüneisen parameter by 3% or less in 18, and by 10 and 14% in the other two.", "The magnetic order lowers the symmetry, and so splits some lines. Their means are given.", "The k-points can move a metal's low modes far: in our tests a denser mesh raised one by half in one metal, and made a large imaginary one real in another.", "The remaining notes are on the crystal's structure and ground state.", "r²SCAN leaves the 4f electron of trivalent Ce at the Fermi level, which can make an insulator a metal. A partly filled 4f shell has several states in r²SCAN, and a calculation can end in one that is up to 0.1 eV per atom above the lowest.", "r²SCAN can give a metal moments that are too large, or that the real one lacks, and can choose the wrong order."], "caution": "Some of these results are doubtful; see the notes after them.", "structure": {"cell": {"a": 3.492, "b": 3.786, "c": 12.468}, "sites": [["Ce", "4i", 0, 0, 0.353], ["Mn", "2a", 0, 0, 0], ["N", "2d", 0.5, 0, 0.5], ["N", "4i", 0, 0, 0.1628]], "relaxed_in": "r²SCAN", "starting_structure": "a measured one from the Crystallography Open Database"}, "values": {"highest_mode_slope_cm-1_per_GPa": 7.6, "highest_mode_gruneisen_parameter": 1.75, "least_gruneisen_parameter_of_modes_from_50_cm-1": 0.97, "modes": [{"frequency_cm-1": 125, "symmetry": "B2g", "allowed_in": "Raman", "gruneisen_parameter": 2.0, "slope_cm-1_per_GPa": 1.6, "kinetic_energy_and_motion": "Ce 100%"}, {"frequency_cm-1": 138, "symmetry": "B3g", "allowed_in": "Raman", "gruneisen_parameter": 1.4, "slope_cm-1_per_GPa": 1.3, "kinetic_energy_and_motion": "Ce 100%"}, {"frequency_cm-1": 196, "symmetry": "B3u", "allowed_in": "infrared", "gruneisen_parameter": 2.28, "slope_cm-1_per_GPa": 2.9, "kinetic_energy_and_motion": "Mn 57%, Ce 25%, N 18%"}, {"frequency_cm-1": 201, "symmetry": "Ag", "allowed_in": "Raman", "gruneisen_parameter": 1.32, "slope_cm-1_per_GPa": 1.7, "kinetic_energy_and_motion": "Ce 100%"}, {"frequency_cm-1": 206, "symmetry": "B2u", "allowed_in": "infrared", "gruneisen_parameter": 1.59, "slope_cm-1_per_GPa": 2.1, "kinetic_energy_and_motion": "Mn 51%, Ce 25%, N 24%"}, {"frequency_cm-1": 243, "symmetry": "B1u", "allowed_in": "infrared", "gruneisen_parameter": 1.62, "slope_cm-1_per_GPa": 2.5, "kinetic_energy_and_motion": "Mn 63%, Ce 24%"}, {"frequency_cm-1": 266, "symmetry": "B3u", "allowed_in": "infrared", "gruneisen_parameter": 2.52, "slope_cm-1_per_GPa": 4.3, "kinetic_energy_and_motion": "N 90%"}, {"frequency_cm-1": 267, "symmetry": "B2g", "allowed_in": "Raman", "gruneisen_parameter": 1.95, "slope_cm-1_per_GPa": 3.3, "kinetic_energy_and_motion": "N 100%"}, {"frequency_cm-1": 354, "symmetry": "B3g", "allowed_in": "Raman", "gruneisen_parameter": 1.44, "slope_cm-1_per_GPa": 3.3, "kinetic_energy_and_motion": "N 100%"}, {"frequency_cm-1": 377, "symmetry": "B2u", "allowed_in": "infrared", "gruneisen_parameter": 1.36, "slope_cm-1_per_GPa": 3.3, "kinetic_energy_and_motion": "N 82%, Mn 18%"}, {"frequency_cm-1": 377, "symmetry": "B1u", "allowed_in": "infrared", "gruneisen_parameter": 2.03, "slope_cm-1_per_GPa": 4.9, "kinetic_energy_and_motion": "N 76%, Mn 22%; stretches Mn–N"}, {"frequency_cm-1": 382, "symmetry": "B3u", "allowed_in": "infrared", "gruneisen_parameter": 1.07, "slope_cm-1_per_GPa": 2.6, "kinetic_energy_and_motion": "N 81%, Mn 18%"}, {"frequency_cm-1": 470, "symmetry": "B1u", "allowed_in": "infrared", "gruneisen_parameter": 1.15, "slope_cm-1_per_GPa": 3.5, "kinetic_energy_and_motion": "N 100%"}, {"frequency_cm-1": 524, "symmetry": "Ag", "allowed_in": "Raman", "gruneisen_parameter": 0.97, "slope_cm-1_per_GPa": 3.2, "kinetic_energy_and_motion": "N 100%; stretches Mn–N"}, {"frequency_cm-1": 679, "symmetry": "B2u", "allowed_in": "infrared", "gruneisen_parameter": 1.75, "slope_cm-1_per_GPa": 7.6, "kinetic_energy_and_motion": "N 83%, Mn 17%; stretches Mn–N"}], "bulk_modulus_GPa": 156, "percent_change_of_axes_for_1_percent_of_volume": {"a": 0.47, "b": 0.28, "c": 0.25}}, "ground_state": {"method": "r²SCAN", "program": "dft", "energy_above_hull_meV_per_atom": 0, "magnetic_order": "antiferromagnetic"}, "notes_on_the_results": {"notes": ["If it's really a metal, free electrons largely hide the infrared lines.", "A separate calculation of its harmonic spectrum, by frozen waves, found no imaginary mode at its own wavevectors."]}, "run_times": {"this_property": ["r²SCAN relaxation in a fixed cell, 7 runs (12 atoms, 560 k-points, spin-polarised): from 1.7 min (3 steps) to 3.3 min (6 steps) on 16 vCPUs (AMD EPYC), summing to 17 min.", "r²SCAN finite-difference Γ-point phonons with their ground state, 3 runs (12 atoms, 560 k-points, spin-polarised): 31 to 67 min each on 16 vCPUs (Intel Xeon), summing to 2.6 h.", "Together these used 46 vCPU-hours."]}}